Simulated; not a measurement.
{"material": "HfSSe on InSe", "family": "stacked monolayers of unlike semiconductors", "design": {"first": "InSe", "second": "HfSSe"}, "what": "The band offsets of one monolayer on another. The barrier for an electron is the second sheet's conduction edge less the first's, and for a hole the first's valence edge less the second's. Where a sheet's two faces are of different elements, the one named last faces the other sheet. A polar sheet's free structure may be given either way up. No sheet's stability was tested. Structures are Cartesian, in Å.", "method": "Each free sheet is relaxed in r²SCAN+rVV10 within its structure type, after a rough relaxation in PBEsol. Its band edges against the vacuum are HSE06's, with r²SCAN's shift by spin–orbit coupling. A slightly strained common cell, relaxed in r²SCAN+rVV10, adds the dipole that joining makes. It stands for a twisted or incommensurate stack, on which the spacing and binding depend. The sheets' mixing of states and screening of each other are left out, as are excitons, and an alloy is one ordered cell. All is in VASP, without spin polarisation.", "check_against_measurements": {"summary": "No barrier for electrons was scored against a measurement in this family. Five between dichalcogenides of Mo, W or Pt were missed by 0.07 eV on average (Baranowski 2017, Li 2021, Catanzaro 2023, Zhao 2024, Zhang 2025). The one that was found for another sheet, from MoS₂ into BN, is converted from two measurements for holes that disagree (Xing 2020, Huberich 2026), and the calculation is 1.3 eV under their mean. The barrier for holes failed its check, mostly through doubtful measurements that it missed by up to 2.8 eV, as from WSe₂ into SnS₂ (Zribi 2019). It was 0.4 to 0.5 eV too small into BN from three dichalcogenides (Ulstrup 2019, Sushko 2020, Magorrian 2022), and 0.4 too large from MoSe₂ into PbI₂ (Xiao 2020). From WS₂ into GaS it is 0.97 eV, against 0.58 for stoichiometric GaS and 0.92 for a sulphur-poor film (Lu 2021). The least change below is a guess from those misses. No binding energy was checked.", "properties": {"barrier for electrons": {"bar": "unchecked", "least_change_taken_as_resolved": "0.6 eV"}}, "failed": {"barrier for holes": "an error in a change of 1.12 eV, against a bar of 0.35 and 1.07 for predicting no change, mostly through three doubtful measurements among nine"}}, "caution": "Some of these results are doubtful; see the notes after them.", "first": {"name": "InSe", "formula": "InSe", "structure_type": "like GaSe, with pairs of bonded cations", "edges_against_the_facing_vacuum_eV": {"r2SCAN": {"valence": -6.247, "conduction": -4.191}, "HSE06": {"valence": -6.51, "conduction": -4.098}, "HSE06_with_spin_orbit_shift": {"valence": -6.481, "conduction": -4.092}}, "edges_in_this_cell's_zone": ["0.26 Å⁻¹ from Γ", "Γ"], "gap_eV": 2.388, "least_direct_gap_eV": 2.426, "vacuum_rise_from_far_to_facing_side_eV": 0.0, "before_relaxing": {"symbols": ["Se", "In", "In", "Se"], "cell": [[4.0348, 0.0, 0.0], [-2.0174, 3.494239, 0.0], [0.0, 0.0, 19.238218]], "positions": [[0.0, 2.329493, 7.0], [0.0, 0.0, 8.199109], [0.0, 0.0, 11.039109], [0.0, 2.329493, 12.238218]]}, "relaxed": {"symbols": ["Se", "In", "In", "Se"], "cell": [[4.011502, 0.0, 0.0], [-2.005751, 3.474063, 0.0], [0.0, 0.0, 19.338105]], "positions": [[-0.0, 2.316042, 7.0], [-0.0, 0.0, 8.276036], [-0.0, 0.0, 11.062069], [-0.0, 2.316042, 12.338105]]}}, "second": {"name": "HfSSe", "formula": "HfSeS", "structure_type": "octahedra, like CdI₂", "edges_against_the_facing_vacuum_eV": {"r2SCAN": {"valence": -6.143, "conduction": -4.984}, "HSE06": {"valence": -6.394, "conduction": -4.838}, "HSE06_with_spin_orbit_shift": {"valence": -6.246, "conduction": -4.835}}, "edges_in_this_cell's_zone": ["Γ", "M"], "gap_eV": 1.411, "least_direct_gap_eV": 2.289, "vacuum_rise_from_far_to_facing_side_eV": 0.069, "before_relaxing": {"symbols": ["S", "Hf", "Se"], "cell": [[3.6465, 0.0, 0.0], [-1.82325, 3.157962, 0.0], [0.0, 0.0, 17.129279]], "positions": [[-0.0, 2.105308, 7.0], [0.0, 0.0, 8.438812], [1.82325, 1.052654, 10.129279]]}, "relaxed": {"symbols": ["S", "Hf", "Se"], "cell": [[3.689182, 0.0, 0.0], [-1.844591, 3.194925, 0.0], [0.0, 0.0, 16.992775]], "positions": [[-0.0, 2.12995, 7.0], [-0.0, 0.0, 8.385896], [1.844591, 1.064975, 9.992775]]}}, "alignment": "type I, with both carriers lowest in HfSSe", "barriers_from_first_into_second_eV": {"electron": -0.699, "hole": -0.279}, "stack": {"principal_strains": [[0.0216, 0.0216], [-0.0203, -0.0203]], "spacing_A": 3.476, "rigid_binding_meV_per_A2": 12.84, "rise_of_second_sheet_by_the_dipole_eV": 0.044, "before_relaxing": {"symbols": ["Se", "In", "In", "Se", "Se", "In", "In", "Se", "Se", "In", "In", "Se", "Se", "In", "In", "Se", "Se", "In", "In", "Se", "Se", "In", "In", "Se", "Se", "In", "In", "Se", "S", "Hf", "Se", "S", "Hf", "Se", "S", "Hf", "Se", "S", "Hf", "Se", "S", "Hf", "Se", "S", "Hf", "Se", "S", "Hf", "Se", "S", "Hf", "Se", "S", "Hf", "Se"], "cell": [[10.842869, 0.0, 0.0], [5.421435, 9.3902, 0.0], [0.0, 0.0, 25.60688]], "positions": [[10.842869, 6.260133, 7.0], [12.391851, 8.048743, 8.276036], [12.391851, 8.048743, 11.062069], [10.842869, 6.260133, 12.338105], [10.068378, 2.235762, 7.0], [11.61736, 4.024371, 8.276036], [11.61736, 4.024371, 11.062069], [10.068378, 2.235762, 12.338105], [6.970416, 4.918676, 7.0], [8.519397, 6.707286, 8.276036], [8.519397, 6.707286, 11.062069], [6.970416, 4.918676, 12.338105], [6.195925, 0.894305, 7.0], [7.744906, 2.682914, 8.276036], [7.744906, 2.682914, 11.062069], [6.195925, 0.894305, 12.338105], [3.097963, 3.577219, 7.0], [4.646944, 5.365829, 8.276036], [4.646944, 5.365829, 11.062069], [3.097963, 3.577219, 12.338105], [7.744907, 8.943048, 7.0], [3.872453, 1.341457, 8.276036], [3.872453, 1.341457, 11.062069], [7.744907, 8.943048, 12.338105], [14.715323, 7.601591, 7.0], [0.0, 0.0, 8.276036], [0.0, 0.0, 11.062069], [14.715323, 7.601591, 12.338105], [5.731435, 5.386778, 18.60688], [3.92429, 6.430133, 17.220984], [3.92429, 4.343422, 15.614105], [9.345724, 5.386778, 18.60688], [7.53858, 6.430133, 17.220984], [7.53858, 4.343422, 15.614105], [12.960014, 5.386778, 18.60688], [11.152869, 6.430133, 17.220984], [11.152869, 4.343422, 15.614105], [3.92429, 2.256711, 18.60688], [2.117145, 3.300067, 17.220984], [2.117145, 1.213356, 15.614105], [7.538579, 2.256711, 18.60688], [5.731435, 3.300067, 17.220984], [5.731434, 1.213356, 15.614105], [11.152869, 2.256711, 18.60688], [9.345724, 3.300067, 17.220984], [9.345724, 1.213356, 15.614105], [7.53858, 8.516845, 18.60688], [0.31, 0.17, 17.220984], [5.731435, 7.473489, 15.614105], [11.15287, 8.516845, 18.60688], [3.92429, 0.17, 17.220984], [9.345725, 7.473489, 15.614105], [14.767159, 8.516845, 18.60688], [7.538579, 0.17, 17.220984], [12.960014, 7.473489, 15.614105]]}, "relaxed": {"symbols": ["Se", "In", "In", "Se", "Se", "In", "In", "Se", "Se", "In", "In", "Se", "Se", "In", "In", "Se", "Se", "In", "In", "Se", "Se", "In", "In", "Se", "Se", "In", "In", "Se", "S", "Hf", "Se", "S", "Hf", "Se", "S", "Hf", "Se", "S", "Hf", "Se", "S", "Hf", "Se", "S", "Hf", "Se", "S", "Hf", "Se", "S", "Hf", "Se", "S", "Hf", "Se"], "cell": [[10.842869, 0.0, 0.0], [5.421435, 9.3902, 0.0], [0.0, 0.0, 25.798264]], "positions": [[10.842587, 6.260072, 7.0], [12.392249, 8.046911, 8.231263], [12.395822, 8.038964, 11.026564], [10.844228, 6.259979, 12.27], [10.069314, 2.235195, 7.001878], [11.617305, 4.025274, 8.231273], [11.615725, 4.029056, 11.0266], [10.073903, 2.243275, 12.262692], [6.969721, 4.919449, 7.00301], [8.520438, 6.707363, 8.231924], [8.524046, 6.712225, 11.029066], [6.962431, 4.924232, 12.250244], [6.196276, 0.893894, 7.003474], [7.745922, 2.683526, 8.231029], [7.751233, 2.686044, 11.02564], [6.203243, 0.889573, 12.243454], [3.097898, 3.576442, 7.001577], [4.645323, 5.366097, 8.231486], [4.638478, 5.368985, 11.027625], [3.092449, 3.571194, 12.258237], [7.744183, 8.942498, 7.001817], [3.871864, 1.340677, 8.231591], [3.866486, 1.336092, 11.027964], [7.745226, 8.937721, 12.272541], [14.716163, 7.602473, 7.00132], [0.000138, 4.5e-05, 8.232941], [0.002017, -0.000863, 11.032856], [14.714595, 7.603727, 12.270285], [5.732542, 5.392804, 18.796066], [3.925098, 6.432418, 17.37033], [3.930831, 4.348292, 15.742348], [9.348153, 5.387906, 18.792669], [7.539375, 6.430244, 17.369678], [7.542496, 4.336256, 15.749433], [12.958562, 5.390619, 18.789608], [11.151524, 6.429597, 17.368445], [11.155128, 4.340182, 15.729434], [3.920053, 2.257114, 18.79701], [2.117947, 3.300937, 17.371468], [2.116086, 1.21734, 15.732205], [7.542436, 2.255673, 18.798264], [5.731704, 3.301173, 17.382835], [5.725209, 1.217163, 15.754633], [11.155699, 2.254539, 18.793649], [9.348571, 3.298069, 17.374969], [9.3409, 1.207322, 15.738297], [7.535373, 8.515986, 18.793249], [0.309605, 0.169237, 17.366971], [5.734749, 7.474087, 15.72773], [11.149598, 8.512263, 18.793526], [3.921566, 0.169551, 17.374135], [9.344149, 7.475475, 15.729439], [14.768277, 8.516558, 18.794444], [7.537051, 0.169278, 17.37652], [12.957086, 7.474866, 15.732801]]}}, "notes_on_the_results": {"warnings": ["One barrier is too near zero for this method to settle the type of alignment."]}, "run_times": ["r²SCAN+rVV10 relaxation of a free sheet in VASP, on 8×8 k-points (4 atoms): 367 s on 16 vCPUs (AMD EPYC).", "r²SCAN and HSE06 bands of a free sheet in VASP, on 12×12 k-points, 2 runs (3 to 4 atoms): 145 to 353 s each on 16 vCPUs (AMD EPYC, Intel Xeon).", "r²SCAN bands of a free sheet with spin–orbit coupling in VASP, on 24×24 k-points, 2 runs (3 to 4 atoms): 318 to 667 s each on 16 vCPUs (AMD EPYC, Intel Xeon).", "r²SCAN+rVV10 relaxation of a free sheet in VASP, on 9×9 k-points (3 atoms): 1,118 s on 16 vCPUs (AMD EPYC).", "r²SCAN+rVV10 search for the stack's spacing in VASP, on 2×2 k-points (55 atoms): 1,123 s on 60 vCPUs (AMD EPYC).", "r²SCAN+rVV10 relaxation of the stack in VASP, on 2×2 k-points (55 atoms): 13,656 s on 60 vCPUs (AMD EPYC).", "r²SCAN+rVV10 energy and dipole of the stack in VASP, on 2×2 k-points (55 atoms): 453 s on 60 vCPUs (AMD EPYC).", "r²SCAN+rVV10 energy and dipole of the stack's lower sheet in VASP, on 2×2 k-points (28 atoms): 217 s on 60 vCPUs (AMD EPYC).", "r²SCAN+rVV10 energy and dipole of the stack's upper sheet in VASP, on 2×2 k-points (27 atoms): 276 s on 60 vCPUs (AMD EPYC)."]}